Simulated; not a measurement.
{"formula": "YAl3N4", "space_group": "Cm", "property": "piezoelectric response", "method": {"name": "r²SCAN, from the Berry phases and stresses of strained cells, the Born charges and the vibrations at Γ, at 0 K", "program": "dft", "known_error": "In our tests of r²SCAN on three crystals like wurtzite, d₃₃ was 2 to 20% from the measured one, and a soft crystal's coefficients, or those whose electrons' and atoms' parts largely cancel, can be much further off."}, "notes": ["The coefficients are the independent ones of one domain, in Voigt's notation, with x along a and y in the plane of a and b. e is for a held strain, and d for a free crystal.", "The remaining notes are on the crystal's structure and ground state.", "The gap in r²SCAN is typically 20 to 30% too narrow, by our tests."], "structure": {"cell": {"a": 11.845, "b": 3.27, "c": 5.734, "beta": 118.32}, "sites": [["Y", "2a", 0, 0, 0], ["Al", "2a", 0.236, 0, 0.8851], ["Al", "2a", 0.4981, 0, 0.4855], ["Al", "2a", 0.7509, 0, 0.4139], ["N", "2a", 0.0531, 0, 0.6809], ["N", "2a", 0.3038, 0, 0.2897], ["N", "2a", 0.5733, 0, 0.2668], ["N", "2a", 0.7878, 0, 0.784]], "relaxed_in": "r²SCAN", "starting_structure": "an ordered model of a disordered alloy, made by putting other elements into a structure from the Materials Project or the Crystallography Open Database and relaxing it with the learned potential PET-OMat"}, "values": {"largest_longitudinal_e_C_per_m2": 1.49, "largest_longitudinal_d_pC_per_N": 13.5, "largest_shear_d_pC_per_N": 24.4, "size_of_hydrostatic_d_pC_per_N": 1.8, "largest_longitudinal_g_mV_m_per_N": 108, "largest_thickness_coupling_k2_percent": 8.7, "largest_shear_thickness_coupling_k2_percent": 22.2, "largest_clamped_film_e31f_C_per_m2": 1.63, "largest_harvesting_figure_GPa": 24.3, "e_C_per_m2": {"e11": -0.63, "e12": 0.3, "e13": 0.15, "e15": -1.02, "e24": 0.67, "e26": 0.15, "e31": -0.84, "e32": 0.34, "e33": -0.16, "e35": -0.05}, "d_pC_per_N": {"d11": -4.5, "d12": 1.9, "d13": 1.7, "d15": -24.0, "d24": 14.4, "d26": 2.8, "d31": -4.4, "d32": 2.6, "d33": 0.3, "d35": -1.6}, "elastic_constants_GPa": {"C11": 263, "C12": 108, "C13": 121, "C22": 300, "C23": 109, "C33": 282, "C44": 47.2, "C55": 43.6, "C66": 75.6, "C15": -6.4, "C25": -1.7, "C35": -0.7, "C46": -4.2}}, "ground_state": {"method": "r²SCAN", "program": "dft", "energy_above_hull_meV_per_atom": 276, "magnetic_order": "none"}, "notes_on_the_results": {"notes": ["The longitudinal e is largest in size along (x, y, z) = (0.87, 0.00, 0.50), at −1.49 C/m². Of that, +0.57 comes from the electrons with the atoms held, and −2.06 from the atoms' shifts.", "A plate's most nearly longitudinal thickness vibration has a coupling k² of up to 8.7%, with the plate's normal along (x, y, z) = (0.85, 0.00, 0.52). Along it, the static permittivity with the cell held is 11.2, and the stiffness against stretching is 234 GPa. A shear thickness vibration's k² is up to 22.2%, with the normal along (x, y, z) = (−0.99, 0.00, 0.10). Its motion is along (x, y, z) = (0.09, 0.00, 1.00), with an e of 1.06 C/m² in size and a stiffness at zero field of 43.8 GPa. The static permittivity along that normal is 10.1.", "In a film that its substrate holds in the plane, the transverse coefficient e₃₁,f, which is the charge on its faces for a stretch in the plane, is up to 1.63 C/m² in size, with the film's normal along (x, y, z) = (0.92, 0.12, 0.38). With that normal, e₃₁,f is +1.63 C/m² for a stretch along (x, y, z) = (−0.39, 0.22, 0.89), against +0.97 for one across that. Of the +1.63, −0.69 comes from the electrons with the atoms held, and +2.32 from the atoms' shifts. The harvesting figure e₃₁,f²/ε is up to 24.3 GPa, with the normal along (x, y, z) = (0.92, 0.11, 0.38), where e₃₁,f is 1.62 C/m² in size and the film's relative permittivity is 12.3.", "In size, the largest longitudinal d is 13.5 pC/N, along (x, y, z) = (0.86, 0.00, 0.51). The largest voltage coefficient g of a plate with electrodes on its faces, which is d over the free crystal's permittivity, both along its normal, is 108 mV m/N, along (x, y, z) = (0.86, 0.00, 0.52). The largest shear coefficient of any cut is 24.4 pC/N in size, with the field along (x, y, z) = (−1.00, 0.00, 0.08), and the shear in a plane that contains the field. The hydrostatic coefficient, which is the polarisation that an equal pressure on all sides gives, is 1.8 pC/N in size."]}, "run_times": {"this_property": ["r²SCAN DFPT Γ-point phonons, permittivity and Born charges with their ground state (8 atoms, 96 k-points, further k-points of its own for the field's response): 10 s on 16 vCPUs (AMD EPYC).", "r²SCAN single point with Berry-phase polarisation, 9 runs (8 atoms, 320 k-points): 21 to 30 s each on 4 vCPUs (AMD EPYC), summing to 3.5 min.", "Together these used 17 vCPU-minutes."]}}